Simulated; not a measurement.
{"formula": "Ca2Ag3InGe4", "space_group": "P-4m2", "property": "optical response and colour of a metal", "method": {"name": "r²SCAN", "program": "dft", "known_error": "In our tests on 21 metals, its reflectance near 633 nm missed the measured one by 4 percentage points in the median, but by 19 to 28 in copper, TiN and AuAl₂, and in an earlier test by 38 in VN."}, "notes": ["The spectrum is that of independent particles, without local fields or spin–orbit coupling. The free electrons' damping isn't calculated, but taken as 0.1 eV. The transitions between bands are smeared by 0.1 eV, and their lifetimes, which would smooth peaks and dips, are left out.", "A reflectance is a flat surface's at normal incidence, and the colour is that of its mirror reflection in daylight. They and ε are means over polarisations. The film is free-standing and has that mean ε, and the sunlight is AM1.5G. The sphere is far smaller than the wavelength, and a value for a range is a mean over photon energy. The dip is the lowest clear local minimum from 390 to 750 nm, and its place is only rough.", "r²SCAN puts the filled d bands of Ag too high, so any transitions from them begin too low, in a true metal by some tenths of an eV.", "The lowest plasmon is taken as the first energy at which ε₁ rises through zero with an ε₂ under 2, or under 5 if that zero is sharp. The strongest peak of energy loss can lie far higher. Over 8 eV ε₁ often grazes zero, so the plasmon can be many eV wide, and another zero could have counted. Its energy hasn't been tested against measurement."], "structure": {"cell": {"a": 4.269, "c": 11.674}, "sites": [["Ca", "2g", 0, 0.5, 0.2559], ["Ag", "1a", 0, 0, 0], ["Ag", "2g", 0, 0.5, 0.6382], ["In", "1b", 0.5, 0.5, 0], ["Ge", "1c", 0.5, 0.5, 0.5], ["Ge", "1d", 0, 0, 0.5], ["Ge", "2g", 0, 0.5, 0.8533]], "relaxed_in": "r²SCAN", "starting_structure": "a guess, made by putting other elements into a known structure and scaling its cell"}, "values": {"unscreened_plasma_energy_of_free_electrons_eV": 4.36, "least_unscreened_plasma_energy_over_polarisations_eV": 1.91, "polarisation_of_plasmon_and_onset": "across c", "lowest_plasmon_eV": 13.04, "interband_onset_eV": null, "reflectance_percent": {"450 nm": 49, "550 nm": 46, "633 nm": 48, "650 nm": 50}, "permittivity_at_633_nm": {"ε1": 1.5, "ε2": 17}, "dip_in_reflectance": {"wavelength_nm": 570, "reflectance_percent": 46}, "interband_ε2": {"0.5 eV": 41, "0.75 eV": 28, "1 eV": 21, "1.25 eV": 14, "1.5 eV": 15, "2 eV": 17, "3 eV": 16, "5 eV": 5.5}, "colour_CIELAB": {"L*": 74, "a*": 1, "b*": -3, "C*": 3}, "sunlight_absorbed_by_an_opaque_piece_percent": 43, "daylight_through_a_10_nm_film_percent": 27, "width_of_hyperbolic_range_eV": 0.25, "absorption_of_a_small_sphere_in_water_um2_per_um3": {"400 to 700 nm": 16, "700 to 1350 nm": 6.4}, "mean_interband_ε2_from_800_to_2500_nm": 22}, "ground_state": {"method": "r²SCAN", "program": "dft", "energy_above_hull_meV_per_atom": 87, "magnetic_order": "none"}, "notes_on_the_results": {"notes": ["The free electrons' plasma energy is 4.36 eV (5.2 across c and 1.9 along c). The plasmon is given for light polarised across c, where the crystal conducts best. That polarisation's ε₁ first rises through zero at 1.99 eV, but with an ε₂ of 10 that is too damped to count as a plasmon. The lowest zero that is sharp, or has little loss, is the plasmon at 13.04 eV.", "Up to 8 eV, the mean ε₂ of the transitions between bands has a local peak of 18 at 1.8 eV. For light polarised across c, the ε₂ of the transitions between bands is already over 1 at 0.3 eV, the lowest energy that is looked at, so no onset is given. A clear window, in which it stays under 1 just above the plasmon, is looked for only where the plasmon lies under 5 eV.", "At 633 nm, by axis, ε is −0.50 + 10i across c and 5.6 + 32i along c. Depending on the polarisation, it reflects 43% across c and 58% along c, a contrast of 15 points.", "The absorption of a small sphere of it in water has no strong, clear peak between 0.5 and 5 eV, but rises to 99 μm² per μm³ by 5 eV. The sphere's plasmon needs ε₁ near −3.5 and a small ε₂.", "From 1.15 eV to 1.40 eV the crystal is hyperbolic: ε₁ is negative for one polarisation and positive for another, and in both larger in size than ε₂. The loss matters least at 1.28 eV, where ε is −18 + 14i across c and 22 + 13i along c. Its lower end is set by the positive ε₁, and just beyond it ε is 14 + 15i along c. Its upper end is set by the negative ε₁, and just beyond it ε is −12 + 12i across c."]}, "run_times": {"this_property": ["r²SCAN single point with independent-particle optics (10 atoms, 294 k-points, 147-point k-mesh for the optics, 145 bands, k·p interpolation between the k-points): 76 s on 4 vCPUs (AMD EPYC)."]}}